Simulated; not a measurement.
{"formula": "La2O3", "space_group": "P-3m1", "property": "a dopant's or impurity's charge states, levels and formation energy", "of": {"defect": "interstitial Au"}, "series": ["Guests between the atoms in La2O3 (P-3m1)", "Au between the atoms in different crystals"], "results": {"r²SCAN": {"method": {"name": "r²SCAN supercell at one k-point, searched from several starting structures in PBEsol, corrected for its size, and set against HSE06's band edges, with the energies of the states that are stable or nearly so from a larger supercell of 120 atoms", "program": "VASP 6.6.1 for the supercells and the alignment of the band edges, and our DFT code for the host's permittivities, gap in HSE06 and competing phases, with our own scripts for the search, the relaxations and the size correction", "known_error": "As it's run here, against 10 measured levels of interstitials (all in Si or Ge), this method was 0.08 eV off on average, or 7% of the gap (18% at worst), where guessing mid-gap is 27% off. Any that it didn't find in the gap (2) count as at its edge. That passed our mark. As it's run here, against 33 measured levels of 4d and 5d metals on a site (21 in Si or Ge), this method was 0.18 eV off on average, or 14% of the gap (35% at worst), and mostly too high, where guessing mid-gap is 26% off. Any that it didn't find in the gap (5) count as at its edge. That passed our mark. The tests of the method as it's run here weren't blind: the calculation, and our rules for which values count, were refined after results on those cases had been seen, though nothing was fitted to them. Formation energies were checked only for 8 interstitial 3d metals in Si, and were 0.43 eV (16%) from measured ones on average, and mostly too low.", "formation_energies": "They are VASP's, all lowered by 0.01 eV, which is our DFT code's difference from it on single points at a charge of +1, each with its own elements. That is because VASP's PAW files here are lighter."}, "values": {"host_band_gap_in_HSE06_eV": 5.28, "stable_charges": [3, 1, -1], "further_charges_may_be_stable": true, "transition_levels": [{"charges": "+3/+1", "above_valence_band_eV": 1.49, "below_conduction_band_eV": 3.8}, {"charges": "+1/-1", "above_valence_band_eV": 2.88, "below_conduction_band_eV": 2.41}], "formation_energy_with_fermi_level_at_valence_band_top_eV": {"+3": -1.29, "+2": 0.37, "+1": 1.69, "0": 5.08, "-1": 7.44}, "formation_energy_with_fermi_level_in_mid_gap_eV": 4.33, "growth_for_these_energies": {"favours_the_defect": "most", "chemical_potentials_from_elements_at_0_K_eV": {"Au": 0.0}, "in_equilibrium_with": ["elemental Au"]}, "capture_of_a_carrier": {"charge_before": 3, "captures": "electron", "zero_phonon_line_eV": 3.63, "relaxation_energy_eV": 1.38, "mean_phonon_energy_meV": 63, "huang_rhys_factor": null, "emission_peak_if_radiative_eV": 2.25}}, "bader_charges": {"method": "Bader's partition of r²SCAN's density in our DFT code, on VASP's structures and spins, in units of e. They are usually much smaller than formal charges.", "by_the_cell's_charge": {"+3": {"guest": 0.99, "nearest_neighbours": [{"element": "O", "count": 4, "mean_charge": -1.16, "in_the_perfect_crystal": -1.37}]}, "+1": {"guest": 0.31, "nearest_neighbours": [{"element": "O", "count": 2, "mean_charge": -1.22, "in_the_perfect_crystal": -1.37}]}, "−1": {"guest": -0.6, "nearest_neighbours": [{"element": "La", "count": 5, "mean_charge": 2.03, "in_the_perfect_crystal": 2.09}, {"element": "O", "count": 6, "mean_charge": -1.35, "in_the_perfect_crystal": -1.37}]}}}, "second_code": {"method": "Our DFT code repeated the stable states in r²SCAN as single points on VASP's structures and spins, with its own PAW files and its own energies of the elements. It then searched each for a lower electronic state, with the spin free and the atoms held. The structures, the band edges, any change in a larger supercell and any hydrogen-like estimate are taken from the first calculation, so those aren't checked.", "levels_above_valence_band": {"(+3/+1)": {"VASP_eV": 1.49, "dft_eV": 1.53, "difference_as_percent_of_the_gap": 0.8}, "(+1/−1)": {"VASP_eV": 2.88, "dft_eV": 2.9, "difference_as_percent_of_the_gap": 0.5}}, "formation_energy_from_the_elements_in_mid_gap": {"VASP_eV": 4.34, "dft_eV": 4.33, "difference_as_percent": -0.3}, "search_by_charge": {"+3": "It found no state more than 0.05 eV lower.", "+1": "It found no state more than 0.05 eV lower.", "−1": "It found no state more than 0.05 eV lower."}}, "g0w0": {"method": "Our DFT code ran G₀W₀ from r²SCAN, without spin–orbit coupling, on the host's own cell, with a k-mesh of 5×5×4, and on the defect's closed shells, with the supercell's 60 sites and one k-point. A closed shell's quasiparticle gives the level with the atoms held, and our own code corrects that for the cell's size, taking its charge as a point. VASP's energy of the relaxation that follows is added where an electron leaves, and subtracted where one arrives. A level that takes several electrons at once is the mean of its steps. These levels weren't converged in the cell's size or checked against measurements, and a d or f level can depend strongly on the functional from which G₀W₀ starts.", "host's_gap_eV": 5.56, "levels": {"(+3/+1)": {"r²SCAN's_level_as_percent_of_HSE06's_gap": 28, "G₀W₀'s_level_above_its_valence_band_eV": 1.23, "steps": [{"from_charge": 3, "to_charge": 2, "G₀W₀'s_level_with_the_atoms_held_eV": 2.77, "r²SCAN's_relaxation_energy_eV": 1.38, "change_in_a_larger_supercell_eV": 0.13}, {"from_charge": 1, "to_charge": 2, "G₀W₀'s_level_with_the_atoms_held_eV": -0.14, "r²SCAN's_relaxation_energy_eV": 0.95, "change_in_a_larger_supercell_eV": 0.13}]}, "(+1/−1)": {"r²SCAN's_level_as_percent_of_HSE06's_gap": 54, "G₀W₀'s_level_above_its_valence_band_eV": 2.98, "as_percent_of_its_gap": 54, "steps": [{"from_charge": 1, "to_charge": 0, "G₀W₀'s_level_with_the_atoms_held_eV": 5.33, "r²SCAN's_relaxation_energy_eV": 1.7, "change_in_a_larger_supercell_eV": 0.01}, {"from_charge": -1, "to_charge": 0, "G₀W₀'s_level_with_the_atoms_held_eV": 1.23, "r²SCAN's_relaxation_energy_eV": 1.08, "change_in_a_larger_supercell_eV": 0.01}]}}}}, "HSE06": {"method": {"name": "HSE06 supercell at one k-point, with the atoms relaxed from where r²SCAN left them after a search in PBEsol, and corrected for its size, with r²SCAN's changes of energy in a larger supercell of 120 atoms", "program": "Our DFT code, after the semilocal runs in VASP 6.6.1, with our own scripts for the search, the relaxations and the size correction", "known_error": "As it's run here, against 9 measured levels of interstitials (all in Si or Ge), this method was 0.13 eV off on average, or 12% of the gap (28% at worst), where guessing mid-gap is 26% off. Any that it didn't find in the gap (2) count as at its edge. That missed our pass mark, since it lacked over a fifth of the levels. It gave no value for 1 more. As it's run here, against 33 measured levels of 4d and 5d metals on a site (21 in Si or Ge), this method was 0.12 eV off on average, or 10% of the gap (32% at worst), and mostly too high, where guessing mid-gap is 26% off. Any that it didn't find in the gap (6) count as at its edge. That passed our mark. The tests of the method as it's run here weren't blind: the calculation, and our rules for which values count, were refined after results on those cases had been seen, though nothing was fitted to them."}, "values": {"host_band_gap_eV": 5.23, "stable_charges": [3, 1, -1], "further_charges_may_be_stable": true, "transition_levels": [{"charges": "+3/+1", "above_valence_band_eV": 1.42, "below_conduction_band_eV": 3.81}, {"charges": "+1/-1", "above_valence_band_eV": 2.91, "below_conduction_band_eV": 2.33}]}}, "DD-RSH-CAM": {"method": {"name": "DD-RSH-CAM supercell at one k-point, with the atoms relaxed from where r²SCAN left them after a search in PBEsol, and corrected for its size, with r²SCAN's changes of energy in a larger supercell of 120 atoms", "program": "Our DFT code, after the semilocal runs in VASP 6.6.1, with our own scripts for the search, the relaxations and the size correction", "known_error": "As it's run here, against 9 measured levels of interstitials (all in Si or Ge), this method was 0.23 eV off on average, or 20% of the gap (54% at worst), and mostly too high, where guessing mid-gap is 26% off. Any that it didn't find in the gap (2) count as at its edge. That missed our pass mark, since it lacked over a fifth of the levels. It gave no value for 1 more. As it's run here, against 31 measured levels of 4d and 5d metals on a site (21 in Si or Ge), this method was 0.17 eV off on average, or 13% of the gap (32% at worst), and mostly too high, where guessing mid-gap is 25% off. Any that it didn't find in the gap (6) count as at its edge. That passed our mark. It gave no value for 2 more. The tests of the method as it's run here weren't blind: the calculation, and our rules for which values count, were refined after results on those cases had been seen, though nothing was fitted to them."}, "values": {"host_band_gap_eV": 6.23, "stable_charges": [3, 1, -1], "further_charges_may_be_stable": true, "transition_levels": [{"charges": "+3/+1", "above_valence_band_eV": 1.99, "below_conduction_band_eV": 4.25}, {"charges": "+1/-1", "above_valence_band_eV": 3.58, "below_conduction_band_eV": 2.66}]}}}, "formation_energy_from_the_elements_in_mid_gap": {"about": "The guest comes from its element at 0 K, and any atom that it replaces returns to its own, so no compound limits their chemical potentials. The Fermi level is in the middle of HSE06's gap, and each method has its own lowest charge there. The elements have r²SCAN's structures and magnetic orders in each method, but for weak moments and moves worth under 0.05 eV, and any change that r²SCAN found in a larger supercell is added in each. Unless it's noted otherwise, the r²SCAN and rev-vdW-DF2 values are VASP's, shifted by our DFT code's difference from it on single points in r²SCAN. The HSE06 value comes from the same code and supercells as its levels, with no dispersion forces. The rev-vdW-DF2 value comes from single points in VASP on r²SCAN's structures and spins, at each charge within 0.5 eV of the lowest in r²SCAN. HSE06's and rev-vdW-DF2's formation energies haven't been checked against measurements.", "r²SCAN": {"program": "VASP, shifted towards our DFT code", "charge": 1, "energy_eV": 4.33}, "HSE06": {"program": "our DFT code", "charge": 1, "energy_eV": 4.35, "by_charge_with_fermi_level_at_valence_band_top_eV": {"+3": -1.11, "+1": 1.74, "−1": 7.55}}, "rev-vdW-DF2": {"program": "VASP, shifted towards our DFT code", "charge": 1, "energy_eV": 4.37}, "agreement": {"on_the_sign": "they agree", "spread_eV": 0.04, "spread_as_percent_of_the_mean_size": 1}}, "explaining_quantities": {"about": "These are for the first supercell, and the charges that came out stable, except those whose energy is only an estimate. Each functional relaxes from the last one's structure, and stops once it's predicted to gain under 8 meV more (16 in r²SCAN, after its first step), so distances may be a few hundredths of an Å off its own minimum, or still the last one's. One k-point can split bonds that should be equal, by as much as 6% for a soft centre in a narrow gap, and so a splitting of that size doesn't show a real distortion. A guest's move off its site may be false too. Orbitals are Kohn–Sham ones at the supercell's one k-point, which misses the band edges, and count from that functional's own valence-band top with no correction for the cell's charge, so they aren't transition levels. The nearest atoms needn't all be bonded.", "host_band_edges_on_r²SCAN's_structure_with_the_mean_potentials_aligned": {"r²SCAN": {"valence_band_top_eV": 0.0, "conduction_band_bottom_eV": 4.24}, "HSE06": {"valence_band_top_eV": -0.69, "conduction_band_bottom_eV": 4.59}}, "host_static_permittivity_in_r²SCAN_principal_values": [26.0, 26.0, 26.7], "r²SCAN": {"moments_and_shares": "within VASP's atomic spheres", "by_charge": {"+3": {"nearest_atoms_Å": {"O": [2.03, 2.03, 2.08, 2.09]}, "largest_move_of_a_host_atom_Å": 1.01, "the_cell's_moment_μB": 0, "highest_filled_orbital": {"eV": 0.04, "percent_on_the_guest": 6}, "lowest_empty_orbital": {"eV": 1.74, "percent_on_the_guest": 44}}, "+1": {"nearest_atoms_Å": {"O": [2.01, 2.01], "La": [2.73, 2.75]}, "largest_move_of_a_host_atom_Å": 0.9, "the_cell's_moment_μB": 0, "highest_filled_orbital": {"eV": 0.02, "percent_on_the_guest": 18}, "lowest_empty_orbital": {"eV": 4.12, "percent_on_the_guest": 10}}, "-1": {"nearest_atoms_Å": {"O": [2.7, 2.74, 2.88, 2.92, 2.96, 3.15], "La": [2.79, 2.87, 2.88, 3.14, 3.14, 3.31]}, "largest_move_of_a_host_atom_Å": 1.32, "the_cell's_moment_μB": 0, "highest_filled_orbital": {"eV": 1.01, "percent_on_the_guest": 34}, "lowest_empty_orbital": {"eV": 4.09, "percent_on_the_guest": 8}}}}, "HSE06": {"moments_and_shares": "Hirshfeld's and Voronoi's, in our DFT code", "by_charge": {"+3": {"nearest_atoms_Å": {"O": [2.01, 2.01, 2.06, 2.07]}, "largest_move_of_a_host_atom_Å": 1.01, "the_cell's_moment_μB": 0, "highest_filled_orbital": {"eV": 0.02, "percent_on_the_guest": 5}, "lowest_empty_orbital": {"eV": 3.09, "percent_on_the_guest": 39}}, "+1": {"nearest_atoms_Å": {"O": [2.0, 2.0], "La": [2.75, 2.76]}, "largest_move_of_a_host_atom_Å": 0.88, "the_cell's_moment_μB": 0, "highest_filled_orbital": {"eV": 0.04, "percent_on_the_guest": 20}, "lowest_empty_orbital": {"eV": 5.1, "percent_on_the_guest": 14}}, "-1": {"nearest_atoms_Å": {"O": [2.73, 2.75, 2.88, 2.92, 2.97, 3.13], "La": [2.78, 2.9, 2.91, 3.11, 3.12, 3.31]}, "largest_move_of_a_host_atom_Å": 1.33, "the_cell's_moment_μB": 0, "highest_filled_orbital": {"eV": 1.36, "percent_on_the_guest": 38}, "lowest_empty_orbital": {"eV": 5.05, "percent_on_the_guest": 11}}}}, "DD-RSH-CAM": {"moments_and_shares": "Hirshfeld's and Voronoi's, in our DFT code", "by_charge": {"+3": {"nearest_atoms_Å": {"O": [2.0, 2.0, 2.05, 2.05]}, "largest_move_of_a_host_atom_Å": 1.04, "the_cell's_moment_μB": 0, "highest_filled_orbital": {"eV": -0.02, "percent_on_the_guest": 3}, "lowest_empty_orbital": {"eV": 4.41, "percent_on_the_guest": 39}}, "+1": {"nearest_atoms_Å": {"O": [2.0, 2.0], "La": [2.74, 2.75]}, "largest_move_of_a_host_atom_Å": 0.87, "the_cell's_moment_μB": 0, "highest_filled_orbital": {"eV": 0.05}, "lowest_empty_orbital": {"eV": 6.14, "percent_on_the_guest": 14}}, "-1": {"nearest_atoms_Å": {"O": [2.73, 2.75, 2.89, 2.94, 3.0, 3.16], "La": [2.81, 2.9, 2.9, 3.14, 3.14, 3.33]}, "largest_move_of_a_host_atom_Å": 1.35, "the_cell's_moment_μB": 0, "highest_filled_orbital": {"eV": 1.69, "percent_on_the_guest": 42}, "lowest_empty_orbital": {"eV": 6.05, "percent_on_the_guest": 11}}}}}, "structure": {"host": {"relaxed_in": "r²SCAN", "relaxed_by": "our DFT code", "cell": {"a": 3.935, "c": 6.127}, "sites": [["La", "2d", "1/3", "2/3", 0.2462], ["O", "1a", 0, 0, 0], ["O", "2d", "1/3", "2/3", 0.6461]], "starting_structure": "a calculated one from the Materials Project"}, "defect_in_r²SCAN": {"supercell_vectors_Å": [[7.871, 0.0, -6.127], [-3.935, 6.816, -6.127], [3.935, 6.816, 6.127]], "the_16_nearest_atoms_from_the_guest_by_charge_Å": {"+3": [["O", -1.55, 1.04, -0.8], ["O", 1.56, 1.07, -0.76], ["O", 1.63, -1.04, 0.76], ["O", -1.64, -1.08, 0.72], ["O", 0.09, -2.51, -1.0], ["O", -0.04, 2.15, 1.81], ["La", 2.1, 1.16, 1.83], ["La", -2.11, 1.09, 1.87], ["La", -1.95, -1.43, -1.83], ["La", 2.0, -1.36, -1.86], ["La", -0.02, -2.63, 1.63], ["La", 0.02, 2.32, -2.16], ["O", 0.07, -0.19, -3.27], ["O", -0.04, -0.39, 3.3], ["O", -0.01, 4.28, -0.95], ["O", -3.89, 2.03, 0.8]], "+1": [["O", -0.93, -0.46, -1.72], ["O", 0.8, 0.6, 1.74], ["La", -1.41, -0.62, 2.25], ["La", 1.11, 0.89, -2.35], ["O", 2.7, -0.25, -0.92], ["O", -1.18, -2.62, 0.91], ["O", -2.94, 0.48, 0.85], ["O", 0.95, 2.82, -0.97], ["La", 2.94, -0.42, 1.59], ["La", -1.1, -2.83, -1.6], ["La", 0.88, 3.0, 1.49], ["La", -3.07, 0.61, -1.63], ["O", 0.88, -1.92, 3.2], ["O", 1.15, -1.71, -3.27], ["O", 2.82, -2.58, 0.81], ["O", -1.39, 1.91, 3.12]], "-1": [["O", 1.33, 0.87, -2.19], ["O", -0.39, -2.6, -0.77], ["La", 1.46, 0.94, 2.19], ["La", -0.78, 2.0, -1.91], ["La", 1.37, -1.55, -2.0], ["O", -2.63, 0.83, -0.83], ["O", 1.41, -1.44, 2.11], ["O", -0.68, 2.07, 2.01], ["La", -0.63, -2.59, 1.66], ["La", -2.61, 0.68, 1.61], ["O", -2.59, -1.59, 0.82], ["La", -2.51, -1.52, -1.53], ["O", -0.96, -0.53, -3.18], ["O", -0.98, -0.53, 3.29], ["O", 3.06, 1.9, 0.82], ["O", 3.06, -2.54, -0.78]]}}}, "notes": {"on all the methods": ["Charges from +3 to −1 were calculated, in a supercell of 60 atoms whose images lie 10.0 Å apart. There, at one mean-value k-point, away from Γ, VASP relaxed 155 defect structures with PBEsol, and then, with r²SCAN, the best at each charge that the defect held. A relaxation stops, often at its first step in the second functional, once it is predicted to gain under 4 meV more in the first or 8 meV in the second (16 after its first step), and that gain is counted. One that runs out of steps may have up to 50 meV left. The size correction (after Kumagai and Oba) uses a static permittivity of 26 to 27 by axis. Of the structures in PBEsol, 120 began from random places, at charges of +3, +2, +1, 0 and −1, and three of these came to no usable end. An earlier best structure at each such charge was also relaxed further in PBEsol, towards a tolerance of 0.2 meV. Where PBEsol left other forms near the best there, the lowest few were relaxed in r²SCAN too. Last, three in PBEsol began from the best structure of a nearby charge. That stage, with its finds carried to nearby charges, lowered the first supercell's own state by 0.13 eV at +3, 0.39 eV at +1, 0.36 eV at 0 and 1.03 eV at −1. Since the first supercell's size can decide between close structures, one more of them, at a charge of +1, was relaxed in r²SCAN in a larger one too. No clearly lower state came of that.", "No charge more positive than +3 was calculated, though it may reach one, so a level may be missing, and the formation energy too high.", "Only its likeliest places and some random ones were calculated, so a lower one may have been missed.", "A guest that takes a host atom's site, and leaves that atom between the others, can count as this defect too, but the search often misses such forms. The values aren't compared with those of the two as separate defects, which may cost less.", "Only the nearest neighbours are listed, so longer bonds may be left out.", "Every value leaves out spin–orbit coupling, which in r²SCAN hardly changes the host's gap. It is strong in the 5d shell of Au, so any level or spin that involves that shell is less sure.", "The host was relaxed with its symmetry kept. On a coarser k-mesh that both codes took, VASP's gap with the supercell's PAW files differs from our DFT code's in HSE06 by +0.012 eV (+0.2%), and in DD-RSH-CAM by +0.013 eV (+0.2%).", "DD-RSH-CAM's share of exact exchange comes from the electronic permittivity in r²SCAN, and wasn't made self-consistent. Fitted to the screening in the random-phase approximation on r²SCAN's bands, its inverse range is 1.44 Å⁻¹.", "The search can still miss a lower structure. In 91 settled defects of a random sample, twelve further random starting structures at each charge that they held lowered the least energy at some Fermi level by over 0.1 eV in 11, in r²SCAN's first supercell. The median of those falls was 0.4 eV (17% of the gap), and the largest 1.9 eV. Counting unstable charges too, 27 of 424 states fell by over 0.1 eV. This record's search had one more round than was tested there, and how often that still misses a structure wasn't measured.", "At a charge of +3, +1 and 0, the search's last stage replaced its earlier state, for a gain of under 0.5 eV. That earlier state could still be the lower in a larger supercell or a hybrid.", "To scale any error here, 0.1 eV is 1.9% of this crystal's gap in HSE06. The tests and other runs of ours that the methods' notes cite mostly used earlier builds of the programs."], "on r²SCAN": ["Aligned by the mean electrostatic potential, HSE06's valence-band top lies 0.69 eV below r²SCAN's, and its conduction-band bottom 0.35 eV above r²SCAN's, whose gap is 4.24 eV with the supercell's settings. Unless it is said below, a deep level stays put while those edges move, so its depth changes by that edge's shift.", "With r²SCAN, VASP also relaxed the states that are stable or nearly so in a larger supercell, of 120 atoms whose images lie 13.6 Å apart, and corrected them likewise. That changed their energies by −0.27 eV at +3, −0.14 eV at +2, −0.01 eV at +1, +0.01 eV at 0 and +0.02 eV at −1. The results include those changes, while the structures and the relaxation that follows a capture are the first cell's. Any other charge takes the change of the nearest one that was repeated. Counting from the valence-band top, the first cell alone gave (+3/+1) at 1.35 eV; (+1/−1) at 2.87 eV. A still larger cell might move (+3/+1) by up to as much again, either way.", "The level (+3/+1) takes more than one electron at once (negative U), and there the charge +2 lies 0.17 eV higher. The level (+1/−1) takes more than one electron at once (negative U), and there the charge 0 lies 0.51 eV higher.", "At a charge of +3, it has 4 O at 2.03 to 2.09 Å, and one O atom has moved 1.0 Å off its site. At a charge of +1, it has 2 O at 2.01 Å, and 2 O atoms have moved 0.8 to 0.9 Å away from it. At a charge of −1, it has 6 O at 2.70 to 3.15 Å and 5 La at 2.79 to 3.14 Å, and 3 O atoms have moved 1.1 to 1.3 Å away from it.", "At a charge of +3 the defect can capture an electron from the conduction-band bottom, which frees 3.63 eV. The atoms then move, by 8.5 amu^½ Å in mass-weighted distance, and give 1.38 eV to phonons, so the emission peaks at 2.25 eV. Of that relaxation, 0.37 eV is the correction for the cell's size, mostly for the ions' polarisation beyond it. The motion and its forces are only those within the cell. By the forces that set off that motion, the phonons' mean energy is 63 meV. That makes the band 0.69 eV wide at half its height in the cold, and 0.76 eV at 300 K. The two states' parabolas cross 0.92 eV up, which is the classical barrier to capture without light. Any error in HSE06's gap passes into these energies. This capture is at the level (+3/+2), 1.65 eV above the valence-band top and 3.63 eV below the conduction-band bottom. That isn't among the levels above, since the state at a charge of +2 misses being stable by 0.17 eV where it comes nearest. In that state, with one unpaired electron and 36% of the atoms' spin on one Au, it has 6 O at 2.24 to 2.58 Å. Stiff modes rule the phonons' mean energy, and far softer ones the atoms' motion, so that Huang–Rhys factor can't be trusted. This isn't the light of a transition within Au's own d or f shells, which wasn't calculated. In our tests of an earlier version of this method in GaN, emission peaks were 0.15 to 0.9 eV too low, or 4 to 26% of its gap.", "Where Au has a partly filled d or f shell, its levels are less sure, since r²SCAN misplaces such a shell. Much of the conduction-band bottom lies on La, whose 4f levels r²SCAN misplaces, so the defect's levels are less sure than usual. The search stops at a charge of −1, though the defect may have room for more electrons. So a level may be missing, and the formation energy too high where the Fermi level is high.", "With the Fermi level less than 0.43 eV above the valence-band top its energy is below zero, so it would form until it had pushed the Fermi level back.", "HSE06 often makes so wide a gap too narrow, by a few tenths of an eV or, in the widest, by over 2 eV, so levels may lie further from one edge or both than is given, and one just inside the true gap may be missed. The edges' error also passes into the formation energies of charged states, and of those with a shallow or localised carrier.", "The chemical potentials rest on energies at 0 K in r²SCAN, by our DFT code, of the elements, the host and any competing phases, each relaxed within its symmetry and searched for lower magnetic states in small cells. Those phases were picked from lists of known and predicted crystals by earlier calculations and learned potentials' estimates, so one may have been missed. Unmeasured cells that seem to be only the host with a little of the guest weren't counted."], "on HSE06": ["Our DFT code then relaxed the perfect cell and six of the defect's structures in HSE06, on the same lattice. The perfect cell's atoms moved by up to 0.01 Å, which gained 0.01 eV, and the defect's structures were given the same moves beforehand. The valence-band top and the gap of 5.23 eV are HSE06's by our DFT code for the crystal's own cell, whose atoms were relaxed likewise, but on a k-mesh and with its symmetry kept. That narrowed the gap by 0.05 eV.", "At each structure's end our DFT code searched for a lower electronic state, with the net spin free. The atoms were held in that search, so it can miss a state that is lower only once they have moved. For the states that count it found none more than 0.03 eV lower.", "With r²SCAN, VASP also relaxed the states that are stable or nearly so in a larger supercell, of 120 atoms whose images lie 13.6 Å apart, and corrected them likewise. That changed their energies by −0.27 eV at +3, −0.14 eV at +2, −0.01 eV at +1, +0.01 eV at 0 and +0.02 eV at −1. HSE06 wasn't run in that cell, and its energies at those charges are given the same changes. A still larger cell might move a level by up to as much again, either way. Any other charge takes the change of the nearest one that was repeated.", "As the Fermi level rises through the gap, the defect's charge goes from +3 to +1, then −1. (+3/+1) lies 1.42 eV above the valence-band top and 3.81 eV below the conduction-band bottom. It takes more than one electron at once (negative U), and there the charge +2 lies 0.33 eV higher. (+1/−1) lies 2.91 eV above the valence-band top and 2.33 eV below the conduction-band bottom. It takes more than one electron at once (negative U), and there the charge 0 lies 0.63 eV higher.", "Counting from the valence-band top, the study from r²SCAN's energies, in HSE06's gap of 5.28 eV on r²SCAN's structure, has (+3/+1) at 1.49 eV; (+1/−1) at 2.88 eV.", "At a charge of +3, it has 4 O at 2.01 to 2.07 Å, and one O atom has moved 1.0 Å off its site. At a charge of +1, it has 2 O at 2.00 Å, and 2 O atoms have moved 0.8 to 0.9 Å away from it. At a charge of −1, it has 6 O at 2.73 to 3.13 Å and 6 La at 2.78 to 3.31 Å, and 3 O atoms have moved 1.1 to 1.3 Å away from it.", "The defect's own relaxation in HSE06 gained 0.04 eV at +3, 0.03 eV at +2, 0.03 eV at +1, 0.02 eV at 0 and 0.02 eV at −1.", "The following capture's numbers are only for information, and aren't settled, since one of its two states isn't counted as stable. At a charge of +3 the defect can capture an electron from the conduction-band bottom, which frees 3.48 eV. Of that relaxation, 0.38 eV is the correction for the cell's size, mostly for the ions' polarisation beyond it. The motion and its forces are only those within the cell. By the forces that set off that motion, the phonons' mean energy is 68 meV, and so the Huang–Rhys factor is 21. That makes the band 0.73 eV wide at half its height in the cold, and 0.78 eV at 300 K. The two states' parabolas cross 0.76 eV up, which is the classical barrier to capture without light. Any error in HSE06's gap passes into these energies. This capture is at the level (+3/+2), 1.76 eV above the valence-band top and 3.48 eV below the conduction-band bottom. That isn't among the levels above, since the state at a charge of +2 misses being stable by 0.33 eV where it comes nearest. In that state, with one unpaired electron and 36% of the atoms' spin on one Au, it has 6 O at 2.22 to 2.58 Å.", "Where Au has a partly filled d or f shell, its levels are less sure, since its starting structures and spins come from semilocal functionals, and a hybrid too can misplace such a shell. Much of the conduction-band bottom lies on La, whose 4f levels r²SCAN misplaces, so the defect's levels are less sure than usual. The search stops at a charge of −1, though the defect may have room for more electrons. So a level may be missing where the Fermi level is high.", "HSE06 often makes so wide a gap too narrow, by a few tenths of an eV or, in the widest, by over 2 eV, so levels may lie further from one edge or both than is given, and one just inside the true gap may be missed."], "on DD-RSH-CAM": ["Our DFT code then relaxed the perfect cell and six of the defect's structures in DD-RSH-CAM, on the same lattice. The perfect cell's atoms moved by up to 0.01 Å, which gained 0.03 eV, and the defect's structures were given the same moves beforehand. The valence-band top and the gap of 6.23 eV are DD-RSH-CAM's by our DFT code for the crystal's own cell, whose atoms were relaxed likewise, but on a k-mesh and with its symmetry kept. That narrowed the gap by 0.07 eV. DD-RSH-CAM's share of exact exchange falls from 100% at short range to 22% at long range, which is the inverse of the crystal's electronic permittivity, and is half way between at 0.3 Å.", "At each structure's end our DFT code searched for a lower electronic state, with the net spin free. The atoms were held in that search, so it can miss a state that is lower only once they have moved. For the states that count it found none more than 0.03 eV lower.", "With r²SCAN, VASP also relaxed the states that are stable or nearly so in a larger supercell, of 120 atoms whose images lie 13.6 Å apart, and corrected them likewise. That changed their energies by −0.27 eV at +3, −0.14 eV at +2, −0.01 eV at +1, +0.01 eV at 0 and +0.02 eV at −1. DD-RSH-CAM wasn't run in that cell, and its energies at those charges are given the same changes. A still larger cell might move a level by up to as much again, either way. Any other charge takes the change of the nearest one that was repeated.", "As the Fermi level rises through the gap, the defect's charge goes from +3 to +1, then −1. (+3/+1) lies 1.99 eV above the valence-band top and 4.25 eV below the conduction-band bottom. It takes more than one electron at once (negative U), and there the charge +2 lies 0.37 eV higher. (+1/−1) lies 3.58 eV above the valence-band top and 2.66 eV below the conduction-band bottom. It takes more than one electron at once (negative U), and there the charge 0 lies 0.67 eV higher.", "Counting from the valence-band top, the study from r²SCAN's energies, in HSE06's gap of 5.3 eV, has (+3/+1) at 1.49 eV; (+1/−1) at 2.88 eV. That puts (+3/+1) 3.80 eV and (+1/−1) 2.41 eV below HSE06's conduction-band bottom.", "At a charge of +3, it has 4 O at 2.00 to 2.05 Å, and one O atom has moved 1.0 Å off its site. At a charge of +1, it has 2 O at 2.00 Å, and 2 O atoms have moved 0.8 to 0.9 Å away from it. At a charge of −1, it has 6 O at 2.73 to 3.16 Å and 6 La at 2.81 to 3.33 Å, and 3 O atoms have moved 1.2 to 1.4 Å away from it.", "The defect's own relaxation in DD-RSH-CAM gained 0.09 eV at +3, 0.05 eV at +2, 0.05 eV at +1, 0.04 eV at 0 and 0.07 eV at −1.", "The following capture's numbers are only for information, and aren't settled, since one of its two states isn't counted as stable. At a charge of +3 the defect can capture an electron from the conduction-band bottom, which frees 3.88 eV. Of that relaxation, 0.39 eV is the correction for the cell's size, mostly for the ions' polarisation beyond it. The motion and its forces are only those within the cell. By the forces that set off that motion, the phonons' mean energy is 70 meV, and so the Huang–Rhys factor is 22. That makes the band 0.77 eV wide at half its height in the cold, and 0.82 eV at 300 K. The two states' parabolas cross 0.92 eV up, which is the classical barrier to capture without light. Any error in DD-RSH-CAM's gap passes into these energies. This capture is at the level (+3/+2), 2.35 eV above the valence-band top and 3.88 eV below the conduction-band bottom. That isn't among the levels above, since the state at a charge of +2 misses being stable by 0.37 eV where it comes nearest. In that state, with one unpaired electron and 61% of the atoms' spin on one Au and two O, it has 6 O at 2.21 to 2.59 Å.", "Where Au has a partly filled d or f shell, its levels are less sure, since its starting structures and spins come from semilocal functionals, and a hybrid too can misplace such a shell. Much of the conduction-band bottom lies on La, whose 4f levels r²SCAN misplaces, so the defect's levels are less sure than usual. The search stops at a charge of −1, though the defect may have room for more electrons. So a level may be missing where the Fermi level is high.", "In our tests on oxides of Zn, Cd or main-group metals, DD-RSH-CAM's gap was usually wider than the measured one, in nine of them by 0.7 eV on average. So this gap may be too wide, and levels may lie nearer one edge or both than is given."]}, "run_times": ["HSE06 single point, with a search for lower states, in our DFT code, 2 runs (60 to 61 atoms): 315 to 1,210 s each on 8 vCPUs (AMD EPYC, Intel Xeon).", "HSE06 relaxation, with a search for lower states, in our DFT code, 8 runs (60 to 61 atoms): 194 to 3,103 s each on 8 vCPUs (AMD EPYC, Intel Xeon).", "HSE06 band edges of the host in our DFT code (5 atoms): 12 s on 16 vCPUs (AMD EPYC).", "HSE06 relaxation of the host's own cell in our DFT code (5 atoms): 23 s on 8 vCPUs (AMD EPYC).", "HSE06 band edges of the host in our DFT code (5 atoms): 26 s on 8 vCPUs (AMD EPYC).", "DD-RSH-CAM single point, with a search for lower states, in our DFT code, 2 runs (60 to 61 atoms): 382 to 584 s each on 8 vCPUs (AMD EPYC).", "DD-RSH-CAM relaxation, with a search for lower states, in our DFT code, 8 runs (60 to 61 atoms): 399 to 4,813 s each on 8 vCPUs (AMD EPYC, Intel Xeon).", "DD-RSH-CAM band edges of the host in our DFT code (5 atoms): 14 s on 16 vCPUs (AMD EPYC).", "DD-RSH-CAM relaxation of the host's own cell in our DFT code (5 atoms): 40 s on 8 vCPUs (Intel Xeon).", "DD-RSH-CAM band edges of the host in our DFT code (5 atoms): 98 s on 8 vCPUs (Intel Xeon).", "HSE06 single point of a reference in our DFT code (1 atoms): 15 s on 8 vCPUs (AMD EPYC).", "r²SCAN single point, with a search for lower states, in our DFT code, 4 runs (60 to 61 atoms): 45 to 162 s each on 8 vCPUs (AMD EPYC, Intel Xeon).", "r²SCAN single point of a reference in our DFT code (1 atoms): 7 s on 8 vCPUs (Intel Xeon).", "G₀W₀ of the host in our DFT code (5 atoms): 14 s on 16 vCPUs (AMD EPYC).", "G₀W₀ of a doped supercell in our DFT code, 3 runs (61 atoms): 84 to 1,136 s each on 16 vCPUs (AMD EPYC, Intel Xeon)."]}